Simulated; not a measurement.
{"formula": "Li8SiO6", "space_group": "P6_3cm", "property": "elastic stiffness", "method": {"name": "r²SCAN, from the stresses under strains of about 1% with the atoms relaxed, at 0 K", "program": "dft", "known_error": "In our tests of r²SCAN on semiconductors and insulators without moments, the bulk modulus was typically 6% from the measured one (167 crystals), and the shear modulus 4%, mostly too high (57)."}, "notes": ["The constants are the independent ones, in Voigt's notation, with x along a and y in the plane of a and b.", "The first three moduli are a polycrystal's, as Hill's means of Reuss's and Voigt's bounds, and they give the sound speeds and the Debye temperature. The hydrostatic bulk modulus is a single crystal's, in the limit of zero pressure. The minimum conductivity is Cahill's estimate of what vibrations alone would carry in the same solid fully disordered, at high temperature, and isn't the crystal's.", "An elastically stable crystal can still have unstable vibrations.", "The remaining notes are on the crystal's structure and ground state.", "The gap in r²SCAN is typically 20 to 30% too narrow, by our tests."], "structure": {"cell": {"a": 5.389, "c": 10.572}, "sites": [["Li", "4b", "1/3", "2/3", 0], ["Li", "6c", 0.3087, 0, 0.1416], ["Li", "6c", 0.3931, 0, 0.7822], ["Si", "2a", 0, 0, 0.4122], ["O", "2a", 0, 0, 0.2545], ["O", "4b", "1/3", "2/3", 0.1921], ["O", "6c", 0.2887, 0, 0.9587]], "relaxed_in": "r²SCAN", "starting_structure": "a measured one from the Crystallography Open Database"}, "values": {"bulk_modulus_GPa": 84.6, "shear_modulus_GPa": 61.8, "young_modulus_GPa": 149, "poisson_ratio": 0.21, "elastically_stable": true, "elastic_constants_GPa": {"C11": 162, "C12": 42.9, "C13": 48.8, "C33": 156, "C44": 68.9}, "density_g_per_cm3": 2.24, "hydrostatic_bulk_modulus_GPa": 84.6, "bulk_modulus_bounds_GPa": [84.6, 84.6], "shear_modulus_bounds_GPa": [61.5, 62.1], "universal_anisotropy_index": 0.05, "bulk_over_shear_modulus": 1.37, "young_moduli_along_x_y_z_GPa": [141, 141, 133], "linear_compressibilities_along_x_y_z_per_TPa": [3.95, 3.95, 3.93], "longitudinal_sound_speed_km_per_s": 8.63, "transverse_sound_speed_km_per_s": 5.25, "mean_sound_speed_km_per_s": 5.8, "debye_temperature_K": 834, "minimum_lattice_thermal_conductivity_W_per_m_K": 2.5}, "ground_state": {"method": "r²SCAN", "program": "dft", "energy_above_hull_meV_per_atom": 0, "magnetic_order": "none"}, "run_times": {"this_property": ["r²SCAN relaxation in a fixed cell for the elastic constants, 5 runs (30 atoms, 81 k-points): from 12 s to 19 s (both of those: 5 steps) on 16 vCPUs (AMD EPYC), summing to 69 s."]}}